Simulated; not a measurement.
{"formula": "La2Pd2O7", "space_group": "Fd-3m", "property": "dielectric response", "method": {"name": "r²SCAN perturbation theory, at 0 K", "program": "dft", "known_error": "In our tests against measurements, in r²SCAN, electronic permittivities over 5, in transition metals' compounds, were typically 16% too high (12 crystals), and static ones under 20 in those compounds were 13% off (10, mostly measured at room temperature)."}, "notes": ["In our tests on crystals that have gaps under 1.5 eV and no Pb or Bi, the electronic permittivity was up to 40% off.", "The indices and the reflectance, at normal incidence, hold well below the gap and above the vibrations, and the polarisability is by Clausius and Mossotti's relation.", "Tensors have x along a and y in the plane of a and b, and a Born tensor is that of the atom at its site's listed position, with a row for each direction of the field. An element's sites are numbered in the structure's order.", "The listed frequencies are harmonic, at Γ and transverse, with each degenerate set given once. Stability away from Γ wasn't calculated."], "caution": "Some of these results are doubtful; see the notes after them.", "values": {"static_permittivity": 19.1, "electronic_permittivity": 8.7, "ionic_permittivity": 10.4, "refractive_index": 2.95, "principal_refractive_indices": [2.949, 2.949, 2.949], "birefringence": 0.0, "reflectance_below_the_gap": 0.244, "electronic_polarisability_Å3_per_formula_unit": 24.9, "static_permittivity_tensor": [[19.1, 0, 0], [0, 19.1, 0], [0, 0, 19.1]], "electronic_permittivity_tensor": [[8.7, 0, 0], [0, 8.7, 0], [0, 0, 8.7]], "born_charges_e": [{"site": "La", "mean": 4.21, "tensor": [[4.21, 0.14, 0.14], [0.14, 4.21, 0.14], [0.14, 0.14, 4.21]]}, {"site": "Pd", "mean": 2.91, "tensor": [[2.91, -0.92, -0.92], [-0.92, 2.91, -0.92], [-0.92, -0.92, 2.91]]}, {"site": "O1", "mean": -2.86}, {"site": "O2", "mean": -1.89, "tensor": [[-1.23, 0, 0], [0, -2.22, -0.99], [0, -0.99, -2.22]]}], "infrared_active_frequencies_cm-1": [110, 146, 225, 303, 394, 492, 522], "permittivity_that_each_adds": [4.37, 1.88, 0.04, 1.04, 1.25, 0.04, 1.82], "other_optical_frequencies_cm-1": [52, 105, 193, 229, 233, 238, 298, 299, 308, 395, 420, 486, 490, 515, 533, 538, 539, 575], "highest_polar_longitudinal_frequency_cm-1": 587}, "structure": {"origin_choice": 2, "cell": {"a": 10.509}, "sites": [["La", "16c", 0, 0, 0], ["Pd", "16d", 0.5, 0.5, 0.5], ["O", "8a", 0.125, 0.125, 0.125], ["O", "48f", 0.42, 0.125, 0.125]], "relaxed_in": "r²SCAN", "starting_structure": "a calculated one from the Alexandria database"}, "ground_state": {"method": "r²SCAN", "program": "dft", "energy_above_hull_meV_per_atom": 0, "magnetic_order": "none"}, "notes_on_the_results": {"notes": ["The k-mesh may be coarse for the vibrations. It wasn't refined further, since a small error in their forces would change the static permittivity by under 4%.", "The least direct gap is only 1.21 eV in r²SCAN, whose gaps are usually too narrow, so the electronic permittivity and the figures that grow with it may be too large. In our tests r²SCAN's ε∞ was 7% above measurement in GaAs, but 29% in Cu₂O, whose band edge has d states.", "Of the 10.4 that the ions add to the mean permittivity, 4.37 comes from the vibration at 110 cm⁻¹ (kinetic energy 46% La, 40% Pd and 14% O), 1.88 from that at 146 cm⁻¹ (83% La and 10% Pd) and 1.82 from that at 522 cm⁻¹ (80% O and 20% Pd). The polar vibrations' mean frequency, weighted by what each adds and taken over inverse squares, is 148 cm⁻¹.", "The lowest optical vibration's kinetic energy is 96% La, and the highest one's 100% O.", "The structure's symmetry forbids piezoelectricity.", "The remaining notes are on the crystal's structure and ground state.", "In our tests on compounds of Rh, Ir, Pd, Pt or Au with oxygen or a halogen, so narrow a gap in r²SCAN was typically 45 to 65% narrower than HSE06's, which may itself be too wide."]}, "run_times": {"this_property": ["r²SCAN DFPT Γ-point phonons, permittivity and Born charges with their ground state (22 atoms, 5×5×5 k-mesh, further k-points of its own for the field's response): 57 s on 16 vCPUs (AMD EPYC)."]}}